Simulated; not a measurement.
{"series": "NH, at the vacancy that O160 leaves in a stack of amorphous HfO₂ on monolayer MoS₂, and in stacks of the same bonding, by the sheet's metal", "what_changes": "the sheet's metal", "about": "These values are gathered from the members' own records, and the series may have further members that aren't given here. A pair of members is compared in the methods that have both. The methods disagree on it if two put it in opposite orders, each by more than any stated margin, and it's otherwise too close to tell if one is within that margin. Signs are counted likewise. A percentage is null where the mean size is within the margin. Agreement between methods doesn't show that they're right.", "quantities": [{"quantity": "the binding energy against the free atoms or radicals, in eV, with the Fermi level at mid-gap in the material that each member names", "methods_and_checks": [{"for": ["Mo: a vacancy of O, with monolayer MoS₂"], "about": "Plane-wave PAW DFT, with waves that fade out about a cutoff of 510 eV and end at 561, the one k-point (¼, ¼, ¼) and 0.01 eV of Gaussian smearing. The meta-GGA r²SCAN and the screened hybrid HSE06 each relaxed all the atoms, at a fixed lattice. In this stack r²SCAN has rVV10 and HSE06 has D3(BJ), and the others have no dispersion. In the model that corrects for periodic images, the sheet has its bulk crystal's permittivities over one layer's spacing, and a further 0.6 Å of vacuum, with smoothed edges, parts it from the insulator on each side. That width was fitted to the far atoms' potentials in 58 charged states of such stacks with glasses, and in five with h-BN. The learned potential PET-MAD proposed the forms. Each defect is in its lowest held charge, and a group such as OH is whole unless a note says otherwise. A layer's band edges are calculated apart, in the same functional on a k-mesh, and lined up by the potential at its inner atoms. They are the bulk material's, and lack a thin layer's confinement, though a monolayer's are those of the lone sheet. A crystal's have r²SCAN's shift from spin–orbit coupling, which nothing else has, and a glass's lie in the tails of its bands. Against 10 measured activation energies of H₂'s reaction with dangling bonds and of the H's loss, with zero-point terms, HSE06 was 0.35 eV off on average (16% of their size). That missed our marks, but beat predicting no change between like cases. The others' mean misses were: HISS 0.36 eV (17%), r²SCAN 0.39 eV (18%). At the Si and Ge of a channel, its barriers counted from H₂ in the gas were on average 0.33 eV too low (21%), and its energies to free an H atom 0.48 eV too high (18%). Some of the measured barriers count from H₂ dissolved in the oxide, which could move that first error by 0.1 eV (6%) either way. Those are all in Si, SiGe, SiC or SiO₂, and no other material's, passivant's or step's energy was checked. r²SCAN's anharmonic X–H stretches were on average 2.6% from 12 measured ones, some of them on free surfaces. That failed our check, as it did no better between like cases than predicting no change. Against 10 measured levels of dangling bonds at Si and SiC under SiO₂, HSE06 was 0.58 eV off on average (28% of the gap). That failed our check, as it did no better between like cases than predicting no change. On Si its +1/0 levels were on average 0.31 eV too low (28%), and its 0/−1 levels 0.13 eV too high (12%). On SiC those of a C adatom over a second-layer C, which may not be the measured centre, were 2.01 eV too high (62%). Against 46 measured levels of main-group defects in bulk crystals, placed in the middle of such stacks' channels, HSE06 gave a value for 43, and was 0.13 eV off on average (7% of the gap). That missed our marks, but beat predicting no change between like cases. Against 24 measured levels of transition metals placed likewise, HSE06 was 0.18 eV off on average (13% of the gap). That passed our check. Against 9 measured levels in insulators, which are less surely assigned, HSE06 gave a value for 7, and was 0.54 eV off on average (8% of the insulator's calculated gap), mostly too low. That missed our marks, but beat predicting no change between like cases. Against 36 measured valence offsets at insulators, HSE06 was 0.73 eV off on average (36% of their size), mostly too low. That missed our marks, but beat predicting no change between like cases. HSE06's isotropic hyperfine couplings were a median of 22% from 9 measured ones. That missed our marks, but beat predicting no change between like cases."}, {"for": ["W: a vacancy of O, with monolayer WS₂"], "about": "Plane-wave PAW DFT, with waves that fade out about a cutoff of 510 eV and end at 561, the one k-point (¼, ¼, ¼) and 0.01 eV of Gaussian smearing. The meta-GGA r²SCAN and the screened hybrid HSE06 each relaxed all the atoms, at a fixed lattice. In this stack r²SCAN has rVV10 and HSE06 has D3(BJ), and the others have no dispersion. In the model that corrects for periodic images, the sheet has its bulk crystal's permittivities over one layer's spacing, and a further 0.6 Å of vacuum, with smoothed edges, parts it from the insulator on each side. That width was fitted to the far atoms' potentials in 58 charged states of such stacks with glasses, and in five with h-BN. The learned potential PET-MAD proposed the forms. Each defect is in its lowest held charge, and a group such as OH is whole unless a note says otherwise. A layer's band edges are calculated apart, in the same functional on a k-mesh, and lined up by the potential at its inner atoms. They are the bulk material's, and lack a thin layer's confinement, though a monolayer's are those of the lone sheet. A crystal's have r²SCAN's shift from spin–orbit coupling, which nothing else has, and a glass's lie in the tails of its bands. Against 10 measured activation energies of H₂'s reaction with dangling bonds and of the H's loss, with zero-point terms, HSE06 was 0.35 eV off on average (16% of their size). That missed our marks, but beat predicting no change between like cases. The others' mean misses were: HISS 0.36 eV (17%), r²SCAN 0.39 eV (18%). At the Si and Ge of a channel, its barriers counted from H₂ in the gas were on average 0.33 eV too low (21%), and its energies to free an H atom 0.48 eV too high (18%). Some of the measured barriers count from H₂ dissolved in the oxide, which could move that first error by 0.1 eV (6%) either way. Those are all in Si, SiGe, SiC or SiO₂, and no other material's, passivant's or step's energy was checked. r²SCAN's anharmonic X–H stretches were on average 2.6% from 12 measured ones, some of them on free surfaces. That failed our check, as it did no better between like cases than predicting no change. Against 10 measured levels of dangling bonds at Si and SiC under SiO₂, HSE06 was 0.58 eV off on average (28% of the gap). That failed our check, as it did no better between like cases than predicting no change. On Si its +1/0 levels were on average 0.31 eV too low (28%), and its 0/−1 levels 0.13 eV too high (12%). On SiC those of a C adatom over a second-layer C, which may not be the measured centre, were 2.01 eV too high (62%). Against 46 measured levels of main-group defects in bulk crystals, placed in the middle of such stacks' channels, HSE06 gave a value for 43, and was 0.13 eV off on average (7% of the gap). That missed our marks, but beat predicting no change between like cases. Against 24 measured levels of transition metals placed likewise, HSE06 was 0.18 eV off on average (13% of the gap). That passed our check. Against 9 measured levels in insulators, which are less surely assigned, HSE06 gave a value for 7, and was 0.54 eV off on average (8% of the insulator's calculated gap), mostly too low. That missed our marks, but beat predicting no change between like cases. Against 36 measured valence offsets at insulators, HSE06 was 0.73 eV off on average (36% of their size), mostly too low. That missed our marks, but beat predicting no change between like cases. HSE06's isotropic hyperfine couplings were a median of 22% from 9 measured ones. That missed our marks, but beat predicting no change between like cases."}], "members": [{"member": "Mo: a vacancy of O, with monolayer MoS₂", "note": "At mid-gap HSE06 has the charge +2 when bare, and +2 with the passivant. In HSE06's charge +6 the group has come apart, as H200 has left it. In HSE06's charge +5 the group has come apart, as H200 has left it. In HSE06's charge +4 the group has come apart, as H200 has left it. In HSE06's charge +6, +5, +4 and +3 the passivated vacancy has moved or spread, by the test that the bare one has. Such a charge's energies and levels include that rearrangement. Bare: In HSE06's charge +2 every held start rebonded, so that the defect left the site at which it was made, or spread into the glass. A level to a charge that stayed includes that rearrangement, which needn't be undone when the carrier returns. Bare: In HSE06's charge 0 a neighbouring S has moved into the vacant site and left its own, which makes another defect. So a level between such a charge and another joins two different defects. Bare: In HSE06's charge 0 the whole sheet has slid along the film, as only so small a cell allows. That is in its energy. With the passivant: In HSE06 these atoms have left their sites in the clean stack, by up to 2.3 Å: in charge +6, +5, +3 and +2, N199 and O95; in charge +4, N199. The energies and levels of such a charge include that rearrangement. With the passivant: In HSE06's charge +6 the stack has rebonded well beyond the defect, and an atom over 5 Å away has moved by over 1 Å. Its energy and levels include that rearrangement. With the passivant: In HSE06's charge +5 the whole sheet has slid along the film, as only so small a cell allows. That is in its energy. ", "HSE06": 2.57, "HISS": 2.07, "r²SCAN": 2.61}, {"member": "W: a vacancy of O, with monolayer WS₂", "note": "At mid-gap HSE06 has the charge +2 when bare, and 0 with the passivant. In HSE06's charge +6 the group has come apart, as H200 has left it. In HSE06's charge +6 the passivant has left the vacancy's neighbours, and bonds only to O190 and S2. The vacancy has itself moved or spread, so that charge's energies and levels include a rearrangement, which the bare defect's may lack. In HSE06's charge +5 the group has come apart, as H200 has left it. In HSE06's charge +5 the passivant has left the vacancy's neighbours, and bonds only to O190 and S2. That charge's energies and levels are those of the open vacancy with the passivant beside it. In HSE06's charge +4 the group has come apart, as H200 has left it. In HSE06's charge +3 the group has come apart, as H200 has left it. Bare: In HSE06's charge +2 every held start rebonded, so that the defect left the site at which it was made, or spread into the glass. A level to a charge that stayed includes that rearrangement, which needn't be undone when the carrier returns. With the passivant: In HSE06 these atoms have left their sites in the clean stack, by up to 2.2 Å: in charge +6 and +5, O190; in charge +4, +3 and +2, N199. The energies and levels of such a charge include that rearrangement. With the passivant: In HSE06's charge +4 the whole sheet has slid along the film, as only so small a cell allows. That is in its energy. ", "HSE06": 2.81, "HISS": 2.22, "r²SCAN": 3.1}], "agreement": {"margin": 0.05, "all methods": {"on_each_member's_sign": {"agree": 2, "disagree": 0}, "on_each_pair's_order": {"agree": 1, "disagree": 0}}, "HISS against HSE06": {"on_each_member's_sign": {"agree": 2, "disagree": 0}, "on_each_pair's_order": {"agree": 1, "disagree": 0}, "mean_difference": -0.545, "mean_absolute_difference_as_percent_of_the_mean_size": 20.3, "mean_absolute_difference_in_changes_between_members_as_percent_of_their_mean_size": 37.5}, "r²SCAN against HSE06": {"on_each_member's_sign": {"agree": 2, "disagree": 0}, "on_each_pair's_order": {"agree": 1, "disagree": 0}, "mean_difference": 0.165, "mean_absolute_difference_as_percent_of_the_mean_size": 6.1, "mean_absolute_difference_in_changes_between_members_as_percent_of_their_mean_size": 104.2}}}, {"quantity": "the energy that passivation takes up, in eV, with atoms exchanged with their elements and the Fermi level at mid-gap in the material that each member names", "methods_and_checks": [{"for": ["Mo: a vacancy of O, with monolayer MoS₂"], "about": "Plane-wave PAW DFT, with waves that fade out about a cutoff of 510 eV and end at 561, the one k-point (¼, ¼, ¼) and 0.01 eV of Gaussian smearing. The meta-GGA r²SCAN and the screened hybrid HSE06 each relaxed all the atoms, at a fixed lattice. In this stack r²SCAN has rVV10 and HSE06 has D3(BJ), and the others have no dispersion. In the model that corrects for periodic images, the sheet has its bulk crystal's permittivities over one layer's spacing, and a further 0.6 Å of vacuum, with smoothed edges, parts it from the insulator on each side. That width was fitted to the far atoms' potentials in 58 charged states of such stacks with glasses, and in five with h-BN. The learned potential PET-MAD proposed the forms. Each defect is in its lowest held charge, and a group such as OH is whole unless a note says otherwise. A layer's band edges are calculated apart, in the same functional on a k-mesh, and lined up by the potential at its inner atoms. They are the bulk material's, and lack a thin layer's confinement, though a monolayer's are those of the lone sheet. A crystal's have r²SCAN's shift from spin–orbit coupling, which nothing else has, and a glass's lie in the tails of its bands. Against 10 measured activation energies of H₂'s reaction with dangling bonds and of the H's loss, with zero-point terms, HSE06 was 0.35 eV off on average (16% of their size). That missed our marks, but beat predicting no change between like cases. The others' mean misses were: HISS 0.36 eV (17%), r²SCAN 0.39 eV (18%). At the Si and Ge of a channel, its barriers counted from H₂ in the gas were on average 0.33 eV too low (21%), and its energies to free an H atom 0.48 eV too high (18%). Some of the measured barriers count from H₂ dissolved in the oxide, which could move that first error by 0.1 eV (6%) either way. Those are all in Si, SiGe, SiC or SiO₂, and no other material's, passivant's or step's energy was checked. r²SCAN's anharmonic X–H stretches were on average 2.6% from 12 measured ones, some of them on free surfaces. That failed our check, as it did no better between like cases than predicting no change. Against 10 measured levels of dangling bonds at Si and SiC under SiO₂, HSE06 was 0.58 eV off on average (28% of the gap). That failed our check, as it did no better between like cases than predicting no change. On Si its +1/0 levels were on average 0.31 eV too low (28%), and its 0/−1 levels 0.13 eV too high (12%). On SiC those of a C adatom over a second-layer C, which may not be the measured centre, were 2.01 eV too high (62%). Against 46 measured levels of main-group defects in bulk crystals, placed in the middle of such stacks' channels, HSE06 gave a value for 43, and was 0.13 eV off on average (7% of the gap). That missed our marks, but beat predicting no change between like cases. Against 24 measured levels of transition metals placed likewise, HSE06 was 0.18 eV off on average (13% of the gap). That passed our check. Against 9 measured levels in insulators, which are less surely assigned, HSE06 gave a value for 7, and was 0.54 eV off on average (8% of the insulator's calculated gap), mostly too low. That missed our marks, but beat predicting no change between like cases. Against 36 measured valence offsets at insulators, HSE06 was 0.73 eV off on average (36% of their size), mostly too low. That missed our marks, but beat predicting no change between like cases. HSE06's isotropic hyperfine couplings were a median of 22% from 9 measured ones. That missed our marks, but beat predicting no change between like cases."}, {"for": ["W: a vacancy of O, with monolayer WS₂"], "about": "Plane-wave PAW DFT, with waves that fade out about a cutoff of 510 eV and end at 561, the one k-point (¼, ¼, ¼) and 0.01 eV of Gaussian smearing. The meta-GGA r²SCAN and the screened hybrid HSE06 each relaxed all the atoms, at a fixed lattice. In this stack r²SCAN has rVV10 and HSE06 has D3(BJ), and the others have no dispersion. In the model that corrects for periodic images, the sheet has its bulk crystal's permittivities over one layer's spacing, and a further 0.6 Å of vacuum, with smoothed edges, parts it from the insulator on each side. That width was fitted to the far atoms' potentials in 58 charged states of such stacks with glasses, and in five with h-BN. The learned potential PET-MAD proposed the forms. Each defect is in its lowest held charge, and a group such as OH is whole unless a note says otherwise. A layer's band edges are calculated apart, in the same functional on a k-mesh, and lined up by the potential at its inner atoms. They are the bulk material's, and lack a thin layer's confinement, though a monolayer's are those of the lone sheet. A crystal's have r²SCAN's shift from spin–orbit coupling, which nothing else has, and a glass's lie in the tails of its bands. Against 10 measured activation energies of H₂'s reaction with dangling bonds and of the H's loss, with zero-point terms, HSE06 was 0.35 eV off on average (16% of their size). That missed our marks, but beat predicting no change between like cases. The others' mean misses were: HISS 0.36 eV (17%), r²SCAN 0.39 eV (18%). At the Si and Ge of a channel, its barriers counted from H₂ in the gas were on average 0.33 eV too low (21%), and its energies to free an H atom 0.48 eV too high (18%). Some of the measured barriers count from H₂ dissolved in the oxide, which could move that first error by 0.1 eV (6%) either way. Those are all in Si, SiGe, SiC or SiO₂, and no other material's, passivant's or step's energy was checked. r²SCAN's anharmonic X–H stretches were on average 2.6% from 12 measured ones, some of them on free surfaces. That failed our check, as it did no better between like cases than predicting no change. Against 10 measured levels of dangling bonds at Si and SiC under SiO₂, HSE06 was 0.58 eV off on average (28% of the gap). That failed our check, as it did no better between like cases than predicting no change. On Si its +1/0 levels were on average 0.31 eV too low (28%), and its 0/−1 levels 0.13 eV too high (12%). On SiC those of a C adatom over a second-layer C, which may not be the measured centre, were 2.01 eV too high (62%). Against 46 measured levels of main-group defects in bulk crystals, placed in the middle of such stacks' channels, HSE06 gave a value for 43, and was 0.13 eV off on average (7% of the gap). That missed our marks, but beat predicting no change between like cases. Against 24 measured levels of transition metals placed likewise, HSE06 was 0.18 eV off on average (13% of the gap). That passed our check. Against 9 measured levels in insulators, which are less surely assigned, HSE06 gave a value for 7, and was 0.54 eV off on average (8% of the insulator's calculated gap), mostly too low. That missed our marks, but beat predicting no change between like cases. Against 36 measured valence offsets at insulators, HSE06 was 0.73 eV off on average (36% of their size), mostly too low. That missed our marks, but beat predicting no change between like cases. HSE06's isotropic hyperfine couplings were a median of 22% from 9 measured ones. That missed our marks, but beat predicting no change between like cases."}], "members": [{"member": "Mo: a vacancy of O, with monolayer MoS₂", "note": "At mid-gap HSE06 has the charge +2 when bare, and +2 with the passivant. In HSE06's charge +6 the group has come apart, as H200 has left it. In HSE06's charge +5 the group has come apart, as H200 has left it. In HSE06's charge +4 the group has come apart, as H200 has left it. In HSE06's charge +6, +5, +4 and +3 the passivated vacancy has moved or spread, by the test that the bare one has. Such a charge's energies and levels include that rearrangement. Bare: In HSE06's charge +2 every held start rebonded, so that the defect left the site at which it was made, or spread into the glass. A level to a charge that stayed includes that rearrangement, which needn't be undone when the carrier returns. Bare: In HSE06's charge 0 a neighbouring S has moved into the vacant site and left its own, which makes another defect. So a level between such a charge and another joins two different defects. Bare: In HSE06's charge 0 the whole sheet has slid along the film, as only so small a cell allows. That is in its energy. With the passivant: In HSE06 these atoms have left their sites in the clean stack, by up to 2.3 Å: in charge +6, +5, +3 and +2, N199 and O95; in charge +4, N199. The energies and levels of such a charge include that rearrangement. With the passivant: In HSE06's charge +6 the stack has rebonded well beyond the defect, and an atom over 5 Å away has moved by over 1 Å. Its energy and levels include that rearrangement. With the passivant: In HSE06's charge +5 the whole sheet has slid along the film, as only so small a cell allows. That is in its energy. ", "HSE06": 0.9, "HISS": 1.24, "r²SCAN": 0.85}, {"member": "W: a vacancy of O, with monolayer WS₂", "note": "At mid-gap HSE06 has the charge +2 when bare, and 0 with the passivant. In HSE06's charge +6 the group has come apart, as H200 has left it. In HSE06's charge +6 the passivant has left the vacancy's neighbours, and bonds only to O190 and S2. The vacancy has itself moved or spread, so that charge's energies and levels include a rearrangement, which the bare defect's may lack. In HSE06's charge +5 the group has come apart, as H200 has left it. In HSE06's charge +5 the passivant has left the vacancy's neighbours, and bonds only to O190 and S2. That charge's energies and levels are those of the open vacancy with the passivant beside it. In HSE06's charge +4 the group has come apart, as H200 has left it. In HSE06's charge +3 the group has come apart, as H200 has left it. Bare: In HSE06's charge +2 every held start rebonded, so that the defect left the site at which it was made, or spread into the glass. A level to a charge that stayed includes that rearrangement, which needn't be undone when the carrier returns. With the passivant: In HSE06 these atoms have left their sites in the clean stack, by up to 2.2 Å: in charge +6 and +5, O190; in charge +4, +3 and +2, N199. The energies and levels of such a charge include that rearrangement. With the passivant: In HSE06's charge +4 the whole sheet has slid along the film, as only so small a cell allows. That is in its energy. ", "HSE06": 0.66, "HISS": 1.09, "r²SCAN": 0.36}], "agreement": {"margin": 0.05, "all methods": {"on_each_member's_sign": {"agree": 2, "disagree": 0}, "on_each_pair's_order": {"agree": 1, "disagree": 0}}, "HISS against HSE06": {"on_each_member's_sign": {"agree": 2, "disagree": 0}, "on_each_pair's_order": {"agree": 1, "disagree": 0}, "mean_difference": 0.385, "mean_absolute_difference_as_percent_of_the_mean_size": 49.4, "mean_absolute_difference_in_changes_between_members_as_percent_of_their_mean_size": 37.5}, "r²SCAN against HSE06": {"on_each_member's_sign": {"agree": 2, "disagree": 0}, "on_each_pair's_order": {"agree": 1, "disagree": 0}, "mean_difference": -0.175, "mean_absolute_difference_as_percent_of_the_mean_size": 22.4, "mean_absolute_difference_in_changes_between_members_as_percent_of_their_mean_size": 104.2}}}, {"quantity": "the level +6/+5 with the passivant, in eV over the valence edge of the material that each member names", "methods_and_checks": [{"for": ["Mo: a vacancy of O, with monolayer MoS₂"], "about": "Plane-wave PAW DFT, with waves that fade out about a cutoff of 510 eV and end at 561, the one k-point (¼, ¼, ¼) and 0.01 eV of Gaussian smearing. The meta-GGA r²SCAN and the screened hybrid HSE06 each relaxed all the atoms, at a fixed lattice. In this stack r²SCAN has rVV10 and HSE06 has D3(BJ), and the others have no dispersion. In the model that corrects for periodic images, the sheet has its bulk crystal's permittivities over one layer's spacing, and a further 0.6 Å of vacuum, with smoothed edges, parts it from the insulator on each side. That width was fitted to the far atoms' potentials in 58 charged states of such stacks with glasses, and in five with h-BN. The learned potential PET-MAD proposed the forms. Each defect is in its lowest held charge, and a group such as OH is whole unless a note says otherwise. A layer's band edges are calculated apart, in the same functional on a k-mesh, and lined up by the potential at its inner atoms. They are the bulk material's, and lack a thin layer's confinement, though a monolayer's are those of the lone sheet. A crystal's have r²SCAN's shift from spin–orbit coupling, which nothing else has, and a glass's lie in the tails of its bands. Against 10 measured activation energies of H₂'s reaction with dangling bonds and of the H's loss, with zero-point terms, HSE06 was 0.35 eV off on average (16% of their size). That missed our marks, but beat predicting no change between like cases. The others' mean misses were: HISS 0.36 eV (17%), r²SCAN 0.39 eV (18%). At the Si and Ge of a channel, its barriers counted from H₂ in the gas were on average 0.33 eV too low (21%), and its energies to free an H atom 0.48 eV too high (18%). Some of the measured barriers count from H₂ dissolved in the oxide, which could move that first error by 0.1 eV (6%) either way. Those are all in Si, SiGe, SiC or SiO₂, and no other material's, passivant's or step's energy was checked. r²SCAN's anharmonic X–H stretches were on average 2.6% from 12 measured ones, some of them on free surfaces. That failed our check, as it did no better between like cases than predicting no change. Against 10 measured levels of dangling bonds at Si and SiC under SiO₂, HSE06 was 0.58 eV off on average (28% of the gap). That failed our check, as it did no better between like cases than predicting no change. On Si its +1/0 levels were on average 0.31 eV too low (28%), and its 0/−1 levels 0.13 eV too high (12%). On SiC those of a C adatom over a second-layer C, which may not be the measured centre, were 2.01 eV too high (62%). Against 46 measured levels of main-group defects in bulk crystals, placed in the middle of such stacks' channels, HSE06 gave a value for 43, and was 0.13 eV off on average (7% of the gap). That missed our marks, but beat predicting no change between like cases. Against 24 measured levels of transition metals placed likewise, HSE06 was 0.18 eV off on average (13% of the gap). That passed our check. Against 9 measured levels in insulators, which are less surely assigned, HSE06 gave a value for 7, and was 0.54 eV off on average (8% of the insulator's calculated gap), mostly too low. That missed our marks, but beat predicting no change between like cases. Against 36 measured valence offsets at insulators, HSE06 was 0.73 eV off on average (36% of their size), mostly too low. That missed our marks, but beat predicting no change between like cases. HSE06's isotropic hyperfine couplings were a median of 22% from 9 measured ones. That missed our marks, but beat predicting no change between like cases."}, {"for": ["W: a vacancy of O, with monolayer WS₂"], "about": "Plane-wave PAW DFT, with waves that fade out about a cutoff of 510 eV and end at 561, the one k-point (¼, ¼, ¼) and 0.01 eV of Gaussian smearing. The meta-GGA r²SCAN and the screened hybrid HSE06 each relaxed all the atoms, at a fixed lattice. In this stack r²SCAN has rVV10 and HSE06 has D3(BJ), and the others have no dispersion. In the model that corrects for periodic images, the sheet has its bulk crystal's permittivities over one layer's spacing, and a further 0.6 Å of vacuum, with smoothed edges, parts it from the insulator on each side. That width was fitted to the far atoms' potentials in 58 charged states of such stacks with glasses, and in five with h-BN. The learned potential PET-MAD proposed the forms. Each defect is in its lowest held charge, and a group such as OH is whole unless a note says otherwise. A layer's band edges are calculated apart, in the same functional on a k-mesh, and lined up by the potential at its inner atoms. They are the bulk material's, and lack a thin layer's confinement, though a monolayer's are those of the lone sheet. A crystal's have r²SCAN's shift from spin–orbit coupling, which nothing else has, and a glass's lie in the tails of its bands. Against 10 measured activation energies of H₂'s reaction with dangling bonds and of the H's loss, with zero-point terms, HSE06 was 0.35 eV off on average (16% of their size). That missed our marks, but beat predicting no change between like cases. The others' mean misses were: HISS 0.36 eV (17%), r²SCAN 0.39 eV (18%). At the Si and Ge of a channel, its barriers counted from H₂ in the gas were on average 0.33 eV too low (21%), and its energies to free an H atom 0.48 eV too high (18%). Some of the measured barriers count from H₂ dissolved in the oxide, which could move that first error by 0.1 eV (6%) either way. Those are all in Si, SiGe, SiC or SiO₂, and no other material's, passivant's or step's energy was checked. r²SCAN's anharmonic X–H stretches were on average 2.6% from 12 measured ones, some of them on free surfaces. That failed our check, as it did no better between like cases than predicting no change. Against 10 measured levels of dangling bonds at Si and SiC under SiO₂, HSE06 was 0.58 eV off on average (28% of the gap). That failed our check, as it did no better between like cases than predicting no change. On Si its +1/0 levels were on average 0.31 eV too low (28%), and its 0/−1 levels 0.13 eV too high (12%). On SiC those of a C adatom over a second-layer C, which may not be the measured centre, were 2.01 eV too high (62%). Against 46 measured levels of main-group defects in bulk crystals, placed in the middle of such stacks' channels, HSE06 gave a value for 43, and was 0.13 eV off on average (7% of the gap). That missed our marks, but beat predicting no change between like cases. Against 24 measured levels of transition metals placed likewise, HSE06 was 0.18 eV off on average (13% of the gap). That passed our check. Against 9 measured levels in insulators, which are less surely assigned, HSE06 gave a value for 7, and was 0.54 eV off on average (8% of the insulator's calculated gap), mostly too low. That missed our marks, but beat predicting no change between like cases. Against 36 measured valence offsets at insulators, HSE06 was 0.73 eV off on average (36% of their size), mostly too low. That missed our marks, but beat predicting no change between like cases. HSE06's isotropic hyperfine couplings were a median of 22% from 9 measured ones. That missed our marks, but beat predicting no change between like cases."}], "members": [{"member": "Mo: a vacancy of O, with monolayer MoS₂", "note": "In HSE06 these two charges are never the lowest together. In HSE06's charge +6 the group has come apart, as H200 has left it. In HSE06's charge +5 the group has come apart, as H200 has left it. In HSE06's charge +4 the group has come apart, as H200 has left it. In HSE06's charge +6, +5, +4 and +3 the passivated vacancy has moved or spread, by the test that the bare one has. Such a charge's energies and levels include that rearrangement. Bare: In HSE06's charge +2 every held start rebonded, so that the defect left the site at which it was made, or spread into the glass. A level to a charge that stayed includes that rearrangement, which needn't be undone when the carrier returns. Bare: In HSE06's charge 0 a neighbouring S has moved into the vacant site and left its own, which makes another defect. So a level between such a charge and another joins two different defects. Bare: In HSE06's charge 0 the whole sheet has slid along the film, as only so small a cell allows. That is in its energy. With the passivant: In HSE06 these atoms have left their sites in the clean stack, by up to 2.3 Å: in charge +6, +5, +3 and +2, N199 and O95; in charge +4, N199. The energies and levels of such a charge include that rearrangement. With the passivant: In HSE06's charge +6 the stack has rebonded well beyond the defect, and an atom over 5 Å away has moved by over 1 Å. Its energy and levels include that rearrangement. With the passivant: In HSE06's charge +5 the whole sheet has slid along the film, as only so small a cell allows. That is in its energy. "}, {"member": "W: a vacancy of O, with monolayer WS₂", "note": "In HSE06's charge +6 the group has come apart, as H200 has left it. In HSE06's charge +6 the passivant has left the vacancy's neighbours, and bonds only to O190 and S2. The vacancy has itself moved or spread, so that charge's energies and levels include a rearrangement, which the bare defect's may lack. In HSE06's charge +5 the group has come apart, as H200 has left it. In HSE06's charge +5 the passivant has left the vacancy's neighbours, and bonds only to O190 and S2. That charge's energies and levels are those of the open vacancy with the passivant beside it. In HSE06's charge +4 the group has come apart, as H200 has left it. In HSE06's charge +3 the group has come apart, as H200 has left it. Bare: In HSE06's charge +2 every held start rebonded, so that the defect left the site at which it was made, or spread into the glass. A level to a charge that stayed includes that rearrangement, which needn't be undone when the carrier returns. With the passivant: In HSE06 these atoms have left their sites in the clean stack, by up to 2.2 Å: in charge +6 and +5, O190; in charge +4, +3 and +2, N199. The energies and levels of such a charge include that rearrangement. With the passivant: In HSE06's charge +4 the whole sheet has slid along the film, as only so small a cell allows. That is in its energy. "}]}, {"quantity": "the level +5/+4 with the passivant, in eV over the valence edge of the material that each member names", "methods_and_checks": [{"for": ["Mo: a vacancy of O, with monolayer MoS₂"], "about": "Plane-wave PAW DFT, with waves that fade out about a cutoff of 510 eV and end at 561, the one k-point (¼, ¼, ¼) and 0.01 eV of Gaussian smearing. The meta-GGA r²SCAN and the screened hybrid HSE06 each relaxed all the atoms, at a fixed lattice. In this stack r²SCAN has rVV10 and HSE06 has D3(BJ), and the others have no dispersion. In the model that corrects for periodic images, the sheet has its bulk crystal's permittivities over one layer's spacing, and a further 0.6 Å of vacuum, with smoothed edges, parts it from the insulator on each side. That width was fitted to the far atoms' potentials in 58 charged states of such stacks with glasses, and in five with h-BN. The learned potential PET-MAD proposed the forms. Each defect is in its lowest held charge, and a group such as OH is whole unless a note says otherwise. A layer's band edges are calculated apart, in the same functional on a k-mesh, and lined up by the potential at its inner atoms. They are the bulk material's, and lack a thin layer's confinement, though a monolayer's are those of the lone sheet. A crystal's have r²SCAN's shift from spin–orbit coupling, which nothing else has, and a glass's lie in the tails of its bands. Against 10 measured activation energies of H₂'s reaction with dangling bonds and of the H's loss, with zero-point terms, HSE06 was 0.35 eV off on average (16% of their size). That missed our marks, but beat predicting no change between like cases. The others' mean misses were: HISS 0.36 eV (17%), r²SCAN 0.39 eV (18%). At the Si and Ge of a channel, its barriers counted from H₂ in the gas were on average 0.33 eV too low (21%), and its energies to free an H atom 0.48 eV too high (18%). Some of the measured barriers count from H₂ dissolved in the oxide, which could move that first error by 0.1 eV (6%) either way. Those are all in Si, SiGe, SiC or SiO₂, and no other material's, passivant's or step's energy was checked. r²SCAN's anharmonic X–H stretches were on average 2.6% from 12 measured ones, some of them on free surfaces. That failed our check, as it did no better between like cases than predicting no change. Against 10 measured levels of dangling bonds at Si and SiC under SiO₂, HSE06 was 0.58 eV off on average (28% of the gap). That failed our check, as it did no better between like cases than predicting no change. On Si its +1/0 levels were on average 0.31 eV too low (28%), and its 0/−1 levels 0.13 eV too high (12%). On SiC those of a C adatom over a second-layer C, which may not be the measured centre, were 2.01 eV too high (62%). Against 46 measured levels of main-group defects in bulk crystals, placed in the middle of such stacks' channels, HSE06 gave a value for 43, and was 0.13 eV off on average (7% of the gap). That missed our marks, but beat predicting no change between like cases. Against 24 measured levels of transition metals placed likewise, HSE06 was 0.18 eV off on average (13% of the gap). That passed our check. Against 9 measured levels in insulators, which are less surely assigned, HSE06 gave a value for 7, and was 0.54 eV off on average (8% of the insulator's calculated gap), mostly too low. That missed our marks, but beat predicting no change between like cases. Against 36 measured valence offsets at insulators, HSE06 was 0.73 eV off on average (36% of their size), mostly too low. That missed our marks, but beat predicting no change between like cases. HSE06's isotropic hyperfine couplings were a median of 22% from 9 measured ones. That missed our marks, but beat predicting no change between like cases."}, {"for": ["W: a vacancy of O, with monolayer WS₂"], "about": "Plane-wave PAW DFT, with waves that fade out about a cutoff of 510 eV and end at 561, the one k-point (¼, ¼, ¼) and 0.01 eV of Gaussian smearing. The meta-GGA r²SCAN and the screened hybrid HSE06 each relaxed all the atoms, at a fixed lattice. In this stack r²SCAN has rVV10 and HSE06 has D3(BJ), and the others have no dispersion. In the model that corrects for periodic images, the sheet has its bulk crystal's permittivities over one layer's spacing, and a further 0.6 Å of vacuum, with smoothed edges, parts it from the insulator on each side. That width was fitted to the far atoms' potentials in 58 charged states of such stacks with glasses, and in five with h-BN. The learned potential PET-MAD proposed the forms. Each defect is in its lowest held charge, and a group such as OH is whole unless a note says otherwise. A layer's band edges are calculated apart, in the same functional on a k-mesh, and lined up by the potential at its inner atoms. They are the bulk material's, and lack a thin layer's confinement, though a monolayer's are those of the lone sheet. A crystal's have r²SCAN's shift from spin–orbit coupling, which nothing else has, and a glass's lie in the tails of its bands. Against 10 measured activation energies of H₂'s reaction with dangling bonds and of the H's loss, with zero-point terms, HSE06 was 0.35 eV off on average (16% of their size). That missed our marks, but beat predicting no change between like cases. The others' mean misses were: HISS 0.36 eV (17%), r²SCAN 0.39 eV (18%). At the Si and Ge of a channel, its barriers counted from H₂ in the gas were on average 0.33 eV too low (21%), and its energies to free an H atom 0.48 eV too high (18%). Some of the measured barriers count from H₂ dissolved in the oxide, which could move that first error by 0.1 eV (6%) either way. Those are all in Si, SiGe, SiC or SiO₂, and no other material's, passivant's or step's energy was checked. r²SCAN's anharmonic X–H stretches were on average 2.6% from 12 measured ones, some of them on free surfaces. That failed our check, as it did no better between like cases than predicting no change. Against 10 measured levels of dangling bonds at Si and SiC under SiO₂, HSE06 was 0.58 eV off on average (28% of the gap). That failed our check, as it did no better between like cases than predicting no change. On Si its +1/0 levels were on average 0.31 eV too low (28%), and its 0/−1 levels 0.13 eV too high (12%). On SiC those of a C adatom over a second-layer C, which may not be the measured centre, were 2.01 eV too high (62%). Against 46 measured levels of main-group defects in bulk crystals, placed in the middle of such stacks' channels, HSE06 gave a value for 43, and was 0.13 eV off on average (7% of the gap). That missed our marks, but beat predicting no change between like cases. Against 24 measured levels of transition metals placed likewise, HSE06 was 0.18 eV off on average (13% of the gap). That passed our check. Against 9 measured levels in insulators, which are less surely assigned, HSE06 gave a value for 7, and was 0.54 eV off on average (8% of the insulator's calculated gap), mostly too low. That missed our marks, but beat predicting no change between like cases. Against 36 measured valence offsets at insulators, HSE06 was 0.73 eV off on average (36% of their size), mostly too low. That missed our marks, but beat predicting no change between like cases. HSE06's isotropic hyperfine couplings were a median of 22% from 9 measured ones. That missed our marks, but beat predicting no change between like cases."}], "members": [{"member": "Mo: a vacancy of O, with monolayer MoS₂", "note": "In HSE06 these two charges are never the lowest together. In HSE06's charge +6 the group has come apart, as H200 has left it. In HSE06's charge +5 the group has come apart, as H200 has left it. In HSE06's charge +4 the group has come apart, as H200 has left it. In HSE06's charge +6, +5, +4 and +3 the passivated vacancy has moved or spread, by the test that the bare one has. Such a charge's energies and levels include that rearrangement. Bare: In HSE06's charge +2 every held start rebonded, so that the defect left the site at which it was made, or spread into the glass. A level to a charge that stayed includes that rearrangement, which needn't be undone when the carrier returns. Bare: In HSE06's charge 0 a neighbouring S has moved into the vacant site and left its own, which makes another defect. So a level between such a charge and another joins two different defects. Bare: In HSE06's charge 0 the whole sheet has slid along the film, as only so small a cell allows. That is in its energy. With the passivant: In HSE06 these atoms have left their sites in the clean stack, by up to 2.3 Å: in charge +6, +5, +3 and +2, N199 and O95; in charge +4, N199. The energies and levels of such a charge include that rearrangement. With the passivant: In HSE06's charge +6 the stack has rebonded well beyond the defect, and an atom over 5 Å away has moved by over 1 Å. Its energy and levels include that rearrangement. With the passivant: In HSE06's charge +5 the whole sheet has slid along the film, as only so small a cell allows. That is in its energy. ", "TASK": 0.1}, {"member": "W: a vacancy of O, with monolayer WS₂", "note": "In HSE06 these two charges are never the lowest together. In HSE06's charge +6 the group has come apart, as H200 has left it. In HSE06's charge +6 the passivant has left the vacancy's neighbours, and bonds only to O190 and S2. The vacancy has itself moved or spread, so that charge's energies and levels include a rearrangement, which the bare defect's may lack. In HSE06's charge +5 the group has come apart, as H200 has left it. In HSE06's charge +5 the passivant has left the vacancy's neighbours, and bonds only to O190 and S2. That charge's energies and levels are those of the open vacancy with the passivant beside it. In HSE06's charge +4 the group has come apart, as H200 has left it. In HSE06's charge +3 the group has come apart, as H200 has left it. Bare: In HSE06's charge +2 every held start rebonded, so that the defect left the site at which it was made, or spread into the glass. A level to a charge that stayed includes that rearrangement, which needn't be undone when the carrier returns. With the passivant: In HSE06 these atoms have left their sites in the clean stack, by up to 2.2 Å: in charge +6 and +5, O190; in charge +4, +3 and +2, N199. The energies and levels of such a charge include that rearrangement. With the passivant: In HSE06's charge +4 the whole sheet has slid along the film, as only so small a cell allows. That is in its energy. ", "HISS": 0.8}]}, {"quantity": "the level +4/+3 with the passivant, in eV over the valence edge of the material that each member names", "methods_and_checks": [{"for": ["Mo: a vacancy of O, with monolayer MoS₂"], "about": "Plane-wave PAW DFT, with waves that fade out about a cutoff of 510 eV and end at 561, the one k-point (¼, ¼, ¼) and 0.01 eV of Gaussian smearing. The meta-GGA r²SCAN and the screened hybrid HSE06 each relaxed all the atoms, at a fixed lattice. In this stack r²SCAN has rVV10 and HSE06 has D3(BJ), and the others have no dispersion. In the model that corrects for periodic images, the sheet has its bulk crystal's permittivities over one layer's spacing, and a further 0.6 Å of vacuum, with smoothed edges, parts it from the insulator on each side. That width was fitted to the far atoms' potentials in 58 charged states of such stacks with glasses, and in five with h-BN. The learned potential PET-MAD proposed the forms. Each defect is in its lowest held charge, and a group such as OH is whole unless a note says otherwise. A layer's band edges are calculated apart, in the same functional on a k-mesh, and lined up by the potential at its inner atoms. They are the bulk material's, and lack a thin layer's confinement, though a monolayer's are those of the lone sheet. A crystal's have r²SCAN's shift from spin–orbit coupling, which nothing else has, and a glass's lie in the tails of its bands. Against 10 measured activation energies of H₂'s reaction with dangling bonds and of the H's loss, with zero-point terms, HSE06 was 0.35 eV off on average (16% of their size). That missed our marks, but beat predicting no change between like cases. The others' mean misses were: HISS 0.36 eV (17%), r²SCAN 0.39 eV (18%). At the Si and Ge of a channel, its barriers counted from H₂ in the gas were on average 0.33 eV too low (21%), and its energies to free an H atom 0.48 eV too high (18%). Some of the measured barriers count from H₂ dissolved in the oxide, which could move that first error by 0.1 eV (6%) either way. Those are all in Si, SiGe, SiC or SiO₂, and no other material's, passivant's or step's energy was checked. r²SCAN's anharmonic X–H stretches were on average 2.6% from 12 measured ones, some of them on free surfaces. That failed our check, as it did no better between like cases than predicting no change. Against 10 measured levels of dangling bonds at Si and SiC under SiO₂, HSE06 was 0.58 eV off on average (28% of the gap). That failed our check, as it did no better between like cases than predicting no change. On Si its +1/0 levels were on average 0.31 eV too low (28%), and its 0/−1 levels 0.13 eV too high (12%). On SiC those of a C adatom over a second-layer C, which may not be the measured centre, were 2.01 eV too high (62%). Against 46 measured levels of main-group defects in bulk crystals, placed in the middle of such stacks' channels, HSE06 gave a value for 43, and was 0.13 eV off on average (7% of the gap). That missed our marks, but beat predicting no change between like cases. Against 24 measured levels of transition metals placed likewise, HSE06 was 0.18 eV off on average (13% of the gap). That passed our check. Against 9 measured levels in insulators, which are less surely assigned, HSE06 gave a value for 7, and was 0.54 eV off on average (8% of the insulator's calculated gap), mostly too low. That missed our marks, but beat predicting no change between like cases. Against 36 measured valence offsets at insulators, HSE06 was 0.73 eV off on average (36% of their size), mostly too low. That missed our marks, but beat predicting no change between like cases. HSE06's isotropic hyperfine couplings were a median of 22% from 9 measured ones. That missed our marks, but beat predicting no change between like cases."}, {"for": ["W: a vacancy of O, with monolayer WS₂"], "about": "Plane-wave PAW DFT, with waves that fade out about a cutoff of 510 eV and end at 561, the one k-point (¼, ¼, ¼) and 0.01 eV of Gaussian smearing. The meta-GGA r²SCAN and the screened hybrid HSE06 each relaxed all the atoms, at a fixed lattice. In this stack r²SCAN has rVV10 and HSE06 has D3(BJ), and the others have no dispersion. In the model that corrects for periodic images, the sheet has its bulk crystal's permittivities over one layer's spacing, and a further 0.6 Å of vacuum, with smoothed edges, parts it from the insulator on each side. That width was fitted to the far atoms' potentials in 58 charged states of such stacks with glasses, and in five with h-BN. The learned potential PET-MAD proposed the forms. Each defect is in its lowest held charge, and a group such as OH is whole unless a note says otherwise. A layer's band edges are calculated apart, in the same functional on a k-mesh, and lined up by the potential at its inner atoms. They are the bulk material's, and lack a thin layer's confinement, though a monolayer's are those of the lone sheet. A crystal's have r²SCAN's shift from spin–orbit coupling, which nothing else has, and a glass's lie in the tails of its bands. Against 10 measured activation energies of H₂'s reaction with dangling bonds and of the H's loss, with zero-point terms, HSE06 was 0.35 eV off on average (16% of their size). That missed our marks, but beat predicting no change between like cases. The others' mean misses were: HISS 0.36 eV (17%), r²SCAN 0.39 eV (18%). At the Si and Ge of a channel, its barriers counted from H₂ in the gas were on average 0.33 eV too low (21%), and its energies to free an H atom 0.48 eV too high (18%). Some of the measured barriers count from H₂ dissolved in the oxide, which could move that first error by 0.1 eV (6%) either way. Those are all in Si, SiGe, SiC or SiO₂, and no other material's, passivant's or step's energy was checked. r²SCAN's anharmonic X–H stretches were on average 2.6% from 12 measured ones, some of them on free surfaces. That failed our check, as it did no better between like cases than predicting no change. Against 10 measured levels of dangling bonds at Si and SiC under SiO₂, HSE06 was 0.58 eV off on average (28% of the gap). That failed our check, as it did no better between like cases than predicting no change. On Si its +1/0 levels were on average 0.31 eV too low (28%), and its 0/−1 levels 0.13 eV too high (12%). On SiC those of a C adatom over a second-layer C, which may not be the measured centre, were 2.01 eV too high (62%). Against 46 measured levels of main-group defects in bulk crystals, placed in the middle of such stacks' channels, HSE06 gave a value for 43, and was 0.13 eV off on average (7% of the gap). That missed our marks, but beat predicting no change between like cases. Against 24 measured levels of transition metals placed likewise, HSE06 was 0.18 eV off on average (13% of the gap). That passed our check. Against 9 measured levels in insulators, which are less surely assigned, HSE06 gave a value for 7, and was 0.54 eV off on average (8% of the insulator's calculated gap), mostly too low. That missed our marks, but beat predicting no change between like cases. Against 36 measured valence offsets at insulators, HSE06 was 0.73 eV off on average (36% of their size), mostly too low. That missed our marks, but beat predicting no change between like cases. HSE06's isotropic hyperfine couplings were a median of 22% from 9 measured ones. That missed our marks, but beat predicting no change between like cases."}], "members": [{"member": "Mo: a vacancy of O, with monolayer MoS₂", "note": "In HSE06 these two charges are never the lowest together. In HSE06's charge +6 the group has come apart, as H200 has left it. In HSE06's charge +5 the group has come apart, as H200 has left it. In HSE06's charge +4 the group has come apart, as H200 has left it. In HSE06's charge +6, +5, +4 and +3 the passivated vacancy has moved or spread, by the test that the bare one has. Such a charge's energies and levels include that rearrangement. Bare: In HSE06's charge +2 every held start rebonded, so that the defect left the site at which it was made, or spread into the glass. A level to a charge that stayed includes that rearrangement, which needn't be undone when the carrier returns. Bare: In HSE06's charge 0 a neighbouring S has moved into the vacant site and left its own, which makes another defect. So a level between such a charge and another joins two different defects. Bare: In HSE06's charge 0 the whole sheet has slid along the film, as only so small a cell allows. That is in its energy. With the passivant: In HSE06 these atoms have left their sites in the clean stack, by up to 2.3 Å: in charge +6, +5, +3 and +2, N199 and O95; in charge +4, N199. The energies and levels of such a charge include that rearrangement. With the passivant: In HSE06's charge +6 the stack has rebonded well beyond the defect, and an atom over 5 Å away has moved by over 1 Å. Its energy and levels include that rearrangement. With the passivant: In HSE06's charge +5 the whole sheet has slid along the film, as only so small a cell allows. That is in its energy. ", "HSE06": 0.59, "HISS": 0.72, "TASK": -0.12}, {"member": "W: a vacancy of O, with monolayer WS₂", "note": "In HSE06 these two charges are never the lowest together. In HSE06's charge +6 the group has come apart, as H200 has left it. In HSE06's charge +6 the passivant has left the vacancy's neighbours, and bonds only to O190 and S2. The vacancy has itself moved or spread, so that charge's energies and levels include a rearrangement, which the bare defect's may lack. In HSE06's charge +5 the group has come apart, as H200 has left it. In HSE06's charge +5 the passivant has left the vacancy's neighbours, and bonds only to O190 and S2. That charge's energies and levels are those of the open vacancy with the passivant beside it. In HSE06's charge +4 the group has come apart, as H200 has left it. In HSE06's charge +3 the group has come apart, as H200 has left it. Bare: In HSE06's charge +2 every held start rebonded, so that the defect left the site at which it was made, or spread into the glass. A level to a charge that stayed includes that rearrangement, which needn't be undone when the carrier returns. With the passivant: In HSE06 these atoms have left their sites in the clean stack, by up to 2.2 Å: in charge +6 and +5, O190; in charge +4, +3 and +2, N199. The energies and levels of such a charge include that rearrangement. With the passivant: In HSE06's charge +4 the whole sheet has slid along the film, as only so small a cell allows. That is in its energy. ", "HSE06": 0.19, "HISS": 0.2, "TASK": -0.28, "r²SCAN": -0.36}]}, {"quantity": "the level +3/+2 with the passivant, in eV over the valence edge of the material that each member names", "methods_and_checks": [{"for": ["Mo: a vacancy of O, with monolayer MoS₂"], "about": "Plane-wave PAW DFT, with waves that fade out about a cutoff of 510 eV and end at 561, the one k-point (¼, ¼, ¼) and 0.01 eV of Gaussian smearing. The meta-GGA r²SCAN and the screened hybrid HSE06 each relaxed all the atoms, at a fixed lattice. In this stack r²SCAN has rVV10 and HSE06 has D3(BJ), and the others have no dispersion. In the model that corrects for periodic images, the sheet has its bulk crystal's permittivities over one layer's spacing, and a further 0.6 Å of vacuum, with smoothed edges, parts it from the insulator on each side. That width was fitted to the far atoms' potentials in 58 charged states of such stacks with glasses, and in five with h-BN. The learned potential PET-MAD proposed the forms. Each defect is in its lowest held charge, and a group such as OH is whole unless a note says otherwise. A layer's band edges are calculated apart, in the same functional on a k-mesh, and lined up by the potential at its inner atoms. They are the bulk material's, and lack a thin layer's confinement, though a monolayer's are those of the lone sheet. A crystal's have r²SCAN's shift from spin–orbit coupling, which nothing else has, and a glass's lie in the tails of its bands. Against 10 measured activation energies of H₂'s reaction with dangling bonds and of the H's loss, with zero-point terms, HSE06 was 0.35 eV off on average (16% of their size). That missed our marks, but beat predicting no change between like cases. The others' mean misses were: HISS 0.36 eV (17%), r²SCAN 0.39 eV (18%). At the Si and Ge of a channel, its barriers counted from H₂ in the gas were on average 0.33 eV too low (21%), and its energies to free an H atom 0.48 eV too high (18%). Some of the measured barriers count from H₂ dissolved in the oxide, which could move that first error by 0.1 eV (6%) either way. Those are all in Si, SiGe, SiC or SiO₂, and no other material's, passivant's or step's energy was checked. r²SCAN's anharmonic X–H stretches were on average 2.6% from 12 measured ones, some of them on free surfaces. That failed our check, as it did no better between like cases than predicting no change. Against 10 measured levels of dangling bonds at Si and SiC under SiO₂, HSE06 was 0.58 eV off on average (28% of the gap). That failed our check, as it did no better between like cases than predicting no change. On Si its +1/0 levels were on average 0.31 eV too low (28%), and its 0/−1 levels 0.13 eV too high (12%). On SiC those of a C adatom over a second-layer C, which may not be the measured centre, were 2.01 eV too high (62%). Against 46 measured levels of main-group defects in bulk crystals, placed in the middle of such stacks' channels, HSE06 gave a value for 43, and was 0.13 eV off on average (7% of the gap). That missed our marks, but beat predicting no change between like cases. Against 24 measured levels of transition metals placed likewise, HSE06 was 0.18 eV off on average (13% of the gap). That passed our check. Against 9 measured levels in insulators, which are less surely assigned, HSE06 gave a value for 7, and was 0.54 eV off on average (8% of the insulator's calculated gap), mostly too low. That missed our marks, but beat predicting no change between like cases. Against 36 measured valence offsets at insulators, HSE06 was 0.73 eV off on average (36% of their size), mostly too low. That missed our marks, but beat predicting no change between like cases. HSE06's isotropic hyperfine couplings were a median of 22% from 9 measured ones. That missed our marks, but beat predicting no change between like cases."}, {"for": ["W: a vacancy of O, with monolayer WS₂"], "about": "Plane-wave PAW DFT, with waves that fade out about a cutoff of 510 eV and end at 561, the one k-point (¼, ¼, ¼) and 0.01 eV of Gaussian smearing. The meta-GGA r²SCAN and the screened hybrid HSE06 each relaxed all the atoms, at a fixed lattice. In this stack r²SCAN has rVV10 and HSE06 has D3(BJ), and the others have no dispersion. In the model that corrects for periodic images, the sheet has its bulk crystal's permittivities over one layer's spacing, and a further 0.6 Å of vacuum, with smoothed edges, parts it from the insulator on each side. That width was fitted to the far atoms' potentials in 58 charged states of such stacks with glasses, and in five with h-BN. The learned potential PET-MAD proposed the forms. Each defect is in its lowest held charge, and a group such as OH is whole unless a note says otherwise. A layer's band edges are calculated apart, in the same functional on a k-mesh, and lined up by the potential at its inner atoms. They are the bulk material's, and lack a thin layer's confinement, though a monolayer's are those of the lone sheet. A crystal's have r²SCAN's shift from spin–orbit coupling, which nothing else has, and a glass's lie in the tails of its bands. Against 10 measured activation energies of H₂'s reaction with dangling bonds and of the H's loss, with zero-point terms, HSE06 was 0.35 eV off on average (16% of their size). That missed our marks, but beat predicting no change between like cases. The others' mean misses were: HISS 0.36 eV (17%), r²SCAN 0.39 eV (18%). At the Si and Ge of a channel, its barriers counted from H₂ in the gas were on average 0.33 eV too low (21%), and its energies to free an H atom 0.48 eV too high (18%). Some of the measured barriers count from H₂ dissolved in the oxide, which could move that first error by 0.1 eV (6%) either way. Those are all in Si, SiGe, SiC or SiO₂, and no other material's, passivant's or step's energy was checked. r²SCAN's anharmonic X–H stretches were on average 2.6% from 12 measured ones, some of them on free surfaces. That failed our check, as it did no better between like cases than predicting no change. Against 10 measured levels of dangling bonds at Si and SiC under SiO₂, HSE06 was 0.58 eV off on average (28% of the gap). That failed our check, as it did no better between like cases than predicting no change. On Si its +1/0 levels were on average 0.31 eV too low (28%), and its 0/−1 levels 0.13 eV too high (12%). On SiC those of a C adatom over a second-layer C, which may not be the measured centre, were 2.01 eV too high (62%). Against 46 measured levels of main-group defects in bulk crystals, placed in the middle of such stacks' channels, HSE06 gave a value for 43, and was 0.13 eV off on average (7% of the gap). That missed our marks, but beat predicting no change between like cases. Against 24 measured levels of transition metals placed likewise, HSE06 was 0.18 eV off on average (13% of the gap). That passed our check. Against 9 measured levels in insulators, which are less surely assigned, HSE06 gave a value for 7, and was 0.54 eV off on average (8% of the insulator's calculated gap), mostly too low. That missed our marks, but beat predicting no change between like cases. Against 36 measured valence offsets at insulators, HSE06 was 0.73 eV off on average (36% of their size), mostly too low. That missed our marks, but beat predicting no change between like cases. HSE06's isotropic hyperfine couplings were a median of 22% from 9 measured ones. That missed our marks, but beat predicting no change between like cases."}], "members": [{"member": "Mo: a vacancy of O, with monolayer MoS₂", "note": "In HSE06 these two charges are never the lowest together. In HSE06's charge +6 the group has come apart, as H200 has left it. In HSE06's charge +5 the group has come apart, as H200 has left it. In HSE06's charge +4 the group has come apart, as H200 has left it. In HSE06's charge +6, +5, +4 and +3 the passivated vacancy has moved or spread, by the test that the bare one has. Such a charge's energies and levels include that rearrangement. Bare: In HSE06's charge +2 every held start rebonded, so that the defect left the site at which it was made, or spread into the glass. A level to a charge that stayed includes that rearrangement, which needn't be undone when the carrier returns. Bare: In HSE06's charge 0 a neighbouring S has moved into the vacant site and left its own, which makes another defect. So a level between such a charge and another joins two different defects. Bare: In HSE06's charge 0 the whole sheet has slid along the film, as only so small a cell allows. That is in its energy. With the passivant: In HSE06 these atoms have left their sites in the clean stack, by up to 2.3 Å: in charge +6, +5, +3 and +2, N199 and O95; in charge +4, N199. The energies and levels of such a charge include that rearrangement. With the passivant: In HSE06's charge +6 the stack has rebonded well beyond the defect, and an atom over 5 Å away has moved by over 1 Å. Its energy and levels include that rearrangement. With the passivant: In HSE06's charge +5 the whole sheet has slid along the film, as only so small a cell allows. That is in its energy. ", "HSE06": -0.26, "HISS": -0.26, "TASK": -0.5}, {"member": "W: a vacancy of O, with monolayer WS₂", "note": "In HSE06 these two charges are never the lowest together. In HSE06's charge +6 the group has come apart, as H200 has left it. In HSE06's charge +6 the passivant has left the vacancy's neighbours, and bonds only to O190 and S2. The vacancy has itself moved or spread, so that charge's energies and levels include a rearrangement, which the bare defect's may lack. In HSE06's charge +5 the group has come apart, as H200 has left it. In HSE06's charge +5 the passivant has left the vacancy's neighbours, and bonds only to O190 and S2. That charge's energies and levels are those of the open vacancy with the passivant beside it. In HSE06's charge +4 the group has come apart, as H200 has left it. In HSE06's charge +3 the group has come apart, as H200 has left it. Bare: In HSE06's charge +2 every held start rebonded, so that the defect left the site at which it was made, or spread into the glass. A level to a charge that stayed includes that rearrangement, which needn't be undone when the carrier returns. With the passivant: In HSE06 these atoms have left their sites in the clean stack, by up to 2.2 Å: in charge +6 and +5, O190; in charge +4, +3 and +2, N199. The energies and levels of such a charge include that rearrangement. With the passivant: In HSE06's charge +4 the whole sheet has slid along the film, as only so small a cell allows. That is in its energy. ", "HSE06": -0.85, "HISS": -0.82, "r²SCAN": -1.03}]}, {"quantity": "the level +2/+1 with the passivant, in eV over the valence edge of the material that each member names", "methods_and_checks": [{"for": ["Mo: a vacancy of O, with monolayer MoS₂"], "about": "Plane-wave PAW DFT, with waves that fade out about a cutoff of 510 eV and end at 561, the one k-point (¼, ¼, ¼) and 0.01 eV of Gaussian smearing. The meta-GGA r²SCAN and the screened hybrid HSE06 each relaxed all the atoms, at a fixed lattice. In this stack r²SCAN has rVV10 and HSE06 has D3(BJ), and the others have no dispersion. In the model that corrects for periodic images, the sheet has its bulk crystal's permittivities over one layer's spacing, and a further 0.6 Å of vacuum, with smoothed edges, parts it from the insulator on each side. That width was fitted to the far atoms' potentials in 58 charged states of such stacks with glasses, and in five with h-BN. The learned potential PET-MAD proposed the forms. Each defect is in its lowest held charge, and a group such as OH is whole unless a note says otherwise. A layer's band edges are calculated apart, in the same functional on a k-mesh, and lined up by the potential at its inner atoms. They are the bulk material's, and lack a thin layer's confinement, though a monolayer's are those of the lone sheet. A crystal's have r²SCAN's shift from spin–orbit coupling, which nothing else has, and a glass's lie in the tails of its bands. Against 10 measured activation energies of H₂'s reaction with dangling bonds and of the H's loss, with zero-point terms, HSE06 was 0.35 eV off on average (16% of their size). That missed our marks, but beat predicting no change between like cases. The others' mean misses were: HISS 0.36 eV (17%), r²SCAN 0.39 eV (18%). At the Si and Ge of a channel, its barriers counted from H₂ in the gas were on average 0.33 eV too low (21%), and its energies to free an H atom 0.48 eV too high (18%). Some of the measured barriers count from H₂ dissolved in the oxide, which could move that first error by 0.1 eV (6%) either way. Those are all in Si, SiGe, SiC or SiO₂, and no other material's, passivant's or step's energy was checked. r²SCAN's anharmonic X–H stretches were on average 2.6% from 12 measured ones, some of them on free surfaces. That failed our check, as it did no better between like cases than predicting no change. Against 10 measured levels of dangling bonds at Si and SiC under SiO₂, HSE06 was 0.58 eV off on average (28% of the gap). That failed our check, as it did no better between like cases than predicting no change. On Si its +1/0 levels were on average 0.31 eV too low (28%), and its 0/−1 levels 0.13 eV too high (12%). On SiC those of a C adatom over a second-layer C, which may not be the measured centre, were 2.01 eV too high (62%). Against 46 measured levels of main-group defects in bulk crystals, placed in the middle of such stacks' channels, HSE06 gave a value for 43, and was 0.13 eV off on average (7% of the gap). That missed our marks, but beat predicting no change between like cases. Against 24 measured levels of transition metals placed likewise, HSE06 was 0.18 eV off on average (13% of the gap). That passed our check. Against 9 measured levels in insulators, which are less surely assigned, HSE06 gave a value for 7, and was 0.54 eV off on average (8% of the insulator's calculated gap), mostly too low. That missed our marks, but beat predicting no change between like cases. Against 36 measured valence offsets at insulators, HSE06 was 0.73 eV off on average (36% of their size), mostly too low. That missed our marks, but beat predicting no change between like cases. HSE06's isotropic hyperfine couplings were a median of 22% from 9 measured ones. That missed our marks, but beat predicting no change between like cases."}, {"for": ["W: a vacancy of O, with monolayer WS₂"], "about": "Plane-wave PAW DFT, with waves that fade out about a cutoff of 510 eV and end at 561, the one k-point (¼, ¼, ¼) and 0.01 eV of Gaussian smearing. The meta-GGA r²SCAN and the screened hybrid HSE06 each relaxed all the atoms, at a fixed lattice. In this stack r²SCAN has rVV10 and HSE06 has D3(BJ), and the others have no dispersion. In the model that corrects for periodic images, the sheet has its bulk crystal's permittivities over one layer's spacing, and a further 0.6 Å of vacuum, with smoothed edges, parts it from the insulator on each side. That width was fitted to the far atoms' potentials in 58 charged states of such stacks with glasses, and in five with h-BN. The learned potential PET-MAD proposed the forms. Each defect is in its lowest held charge, and a group such as OH is whole unless a note says otherwise. A layer's band edges are calculated apart, in the same functional on a k-mesh, and lined up by the potential at its inner atoms. They are the bulk material's, and lack a thin layer's confinement, though a monolayer's are those of the lone sheet. A crystal's have r²SCAN's shift from spin–orbit coupling, which nothing else has, and a glass's lie in the tails of its bands. Against 10 measured activation energies of H₂'s reaction with dangling bonds and of the H's loss, with zero-point terms, HSE06 was 0.35 eV off on average (16% of their size). That missed our marks, but beat predicting no change between like cases. The others' mean misses were: HISS 0.36 eV (17%), r²SCAN 0.39 eV (18%). At the Si and Ge of a channel, its barriers counted from H₂ in the gas were on average 0.33 eV too low (21%), and its energies to free an H atom 0.48 eV too high (18%). Some of the measured barriers count from H₂ dissolved in the oxide, which could move that first error by 0.1 eV (6%) either way. Those are all in Si, SiGe, SiC or SiO₂, and no other material's, passivant's or step's energy was checked. r²SCAN's anharmonic X–H stretches were on average 2.6% from 12 measured ones, some of them on free surfaces. That failed our check, as it did no better between like cases than predicting no change. Against 10 measured levels of dangling bonds at Si and SiC under SiO₂, HSE06 was 0.58 eV off on average (28% of the gap). That failed our check, as it did no better between like cases than predicting no change. On Si its +1/0 levels were on average 0.31 eV too low (28%), and its 0/−1 levels 0.13 eV too high (12%). On SiC those of a C adatom over a second-layer C, which may not be the measured centre, were 2.01 eV too high (62%). Against 46 measured levels of main-group defects in bulk crystals, placed in the middle of such stacks' channels, HSE06 gave a value for 43, and was 0.13 eV off on average (7% of the gap). That missed our marks, but beat predicting no change between like cases. Against 24 measured levels of transition metals placed likewise, HSE06 was 0.18 eV off on average (13% of the gap). That passed our check. Against 9 measured levels in insulators, which are less surely assigned, HSE06 gave a value for 7, and was 0.54 eV off on average (8% of the insulator's calculated gap), mostly too low. That missed our marks, but beat predicting no change between like cases. Against 36 measured valence offsets at insulators, HSE06 was 0.73 eV off on average (36% of their size), mostly too low. That missed our marks, but beat predicting no change between like cases. HSE06's isotropic hyperfine couplings were a median of 22% from 9 measured ones. That missed our marks, but beat predicting no change between like cases."}], "members": [{"member": "Mo: a vacancy of O, with monolayer MoS₂", "note": "In HSE06 these two charges are never the lowest together. In HSE06's charge +6 the group has come apart, as H200 has left it. In HSE06's charge +5 the group has come apart, as H200 has left it. In HSE06's charge +4 the group has come apart, as H200 has left it. In HSE06's charge +6, +5, +4 and +3 the passivated vacancy has moved or spread, by the test that the bare one has. Such a charge's energies and levels include that rearrangement. Bare: In HSE06's charge +2 every held start rebonded, so that the defect left the site at which it was made, or spread into the glass. A level to a charge that stayed includes that rearrangement, which needn't be undone when the carrier returns. Bare: In HSE06's charge 0 a neighbouring S has moved into the vacant site and left its own, which makes another defect. So a level between such a charge and another joins two different defects. Bare: In HSE06's charge 0 the whole sheet has slid along the film, as only so small a cell allows. That is in its energy. With the passivant: In HSE06 these atoms have left their sites in the clean stack, by up to 2.3 Å: in charge +6, +5, +3 and +2, N199 and O95; in charge +4, N199. The energies and levels of such a charge include that rearrangement. With the passivant: In HSE06's charge +6 the stack has rebonded well beyond the defect, and an atom over 5 Å away has moved by over 1 Å. Its energy and levels include that rearrangement. With the passivant: In HSE06's charge +5 the whole sheet has slid along the film, as only so small a cell allows. That is in its energy. ", "HSE06": 1.9, "HISS": 1.92, "TASK": 1.84, "r²SCAN": 1.4}, {"member": "W: a vacancy of O, with monolayer WS₂", "note": "In HSE06 these two charges are never the lowest together. In HSE06's charge +6 the group has come apart, as H200 has left it. In HSE06's charge +6 the passivant has left the vacancy's neighbours, and bonds only to O190 and S2. The vacancy has itself moved or spread, so that charge's energies and levels include a rearrangement, which the bare defect's may lack. In HSE06's charge +5 the group has come apart, as H200 has left it. In HSE06's charge +5 the passivant has left the vacancy's neighbours, and bonds only to O190 and S2. That charge's energies and levels are those of the open vacancy with the passivant beside it. In HSE06's charge +4 the group has come apart, as H200 has left it. In HSE06's charge +3 the group has come apart, as H200 has left it. Bare: In HSE06's charge +2 every held start rebonded, so that the defect left the site at which it was made, or spread into the glass. A level to a charge that stayed includes that rearrangement, which needn't be undone when the carrier returns. With the passivant: In HSE06 these atoms have left their sites in the clean stack, by up to 2.2 Å: in charge +6 and +5, O190; in charge +4, +3 and +2, N199. The energies and levels of such a charge include that rearrangement. With the passivant: In HSE06's charge +4 the whole sheet has slid along the film, as only so small a cell allows. That is in its energy. ", "HSE06": 1.34, "HISS": 1.33, "TASK": 1.36, "r²SCAN": 0.91}], "agreement": {"margin": 0.05, "HISS against HSE06": {"on_each_member's_sign": {"agree": 2, "disagree": 0}, "on_each_pair's_order": {"agree": 1, "disagree": 0}, "mean_difference": 0.005, "mean_absolute_difference_as_percent_of_the_mean_size": 0.9, "mean_absolute_difference_in_changes_between_members_as_percent_of_their_mean_size": 5.4}, "TASK against HSE06": {"on_each_member's_sign": {"agree": 2, "disagree": 0}, "on_each_pair's_order": {"agree": 1, "disagree": 0}, "mean_difference": -0.02, "mean_absolute_difference_as_percent_of_the_mean_size": 2.5, "mean_absolute_difference_in_changes_between_members_as_percent_of_their_mean_size": 14.3}, "r²SCAN against HSE06": {"on_each_member's_sign": {"agree": 2, "disagree": 0}, "on_each_pair's_order": {"agree": 1, "disagree": 0}, "mean_difference": -0.465, "mean_absolute_difference_as_percent_of_the_mean_size": 28.7, "mean_absolute_difference_in_changes_between_members_as_percent_of_their_mean_size": 12.5}}}, {"quantity": "the level +2/0 with the passivant, in eV over the valence edge of the material that each member names", "methods_and_checks": [{"for": ["Mo: a vacancy of O, with monolayer MoS₂"], "about": "Plane-wave PAW DFT, with waves that fade out about a cutoff of 510 eV and end at 561, the one k-point (¼, ¼, ¼) and 0.01 eV of Gaussian smearing. The meta-GGA r²SCAN and the screened hybrid HSE06 each relaxed all the atoms, at a fixed lattice. In this stack r²SCAN has rVV10 and HSE06 has D3(BJ), and the others have no dispersion. In the model that corrects for periodic images, the sheet has its bulk crystal's permittivities over one layer's spacing, and a further 0.6 Å of vacuum, with smoothed edges, parts it from the insulator on each side. That width was fitted to the far atoms' potentials in 58 charged states of such stacks with glasses, and in five with h-BN. The learned potential PET-MAD proposed the forms. Each defect is in its lowest held charge, and a group such as OH is whole unless a note says otherwise. A layer's band edges are calculated apart, in the same functional on a k-mesh, and lined up by the potential at its inner atoms. They are the bulk material's, and lack a thin layer's confinement, though a monolayer's are those of the lone sheet. A crystal's have r²SCAN's shift from spin–orbit coupling, which nothing else has, and a glass's lie in the tails of its bands. Against 10 measured activation energies of H₂'s reaction with dangling bonds and of the H's loss, with zero-point terms, HSE06 was 0.35 eV off on average (16% of their size). That missed our marks, but beat predicting no change between like cases. The others' mean misses were: HISS 0.36 eV (17%), r²SCAN 0.39 eV (18%). At the Si and Ge of a channel, its barriers counted from H₂ in the gas were on average 0.33 eV too low (21%), and its energies to free an H atom 0.48 eV too high (18%). Some of the measured barriers count from H₂ dissolved in the oxide, which could move that first error by 0.1 eV (6%) either way. Those are all in Si, SiGe, SiC or SiO₂, and no other material's, passivant's or step's energy was checked. r²SCAN's anharmonic X–H stretches were on average 2.6% from 12 measured ones, some of them on free surfaces. That failed our check, as it did no better between like cases than predicting no change. Against 10 measured levels of dangling bonds at Si and SiC under SiO₂, HSE06 was 0.58 eV off on average (28% of the gap). That failed our check, as it did no better between like cases than predicting no change. On Si its +1/0 levels were on average 0.31 eV too low (28%), and its 0/−1 levels 0.13 eV too high (12%). On SiC those of a C adatom over a second-layer C, which may not be the measured centre, were 2.01 eV too high (62%). Against 46 measured levels of main-group defects in bulk crystals, placed in the middle of such stacks' channels, HSE06 gave a value for 43, and was 0.13 eV off on average (7% of the gap). That missed our marks, but beat predicting no change between like cases. Against 24 measured levels of transition metals placed likewise, HSE06 was 0.18 eV off on average (13% of the gap). That passed our check. Against 9 measured levels in insulators, which are less surely assigned, HSE06 gave a value for 7, and was 0.54 eV off on average (8% of the insulator's calculated gap), mostly too low. That missed our marks, but beat predicting no change between like cases. Against 36 measured valence offsets at insulators, HSE06 was 0.73 eV off on average (36% of their size), mostly too low. That missed our marks, but beat predicting no change between like cases. HSE06's isotropic hyperfine couplings were a median of 22% from 9 measured ones. That missed our marks, but beat predicting no change between like cases."}, {"for": ["W: a vacancy of O, with monolayer WS₂"], "about": "Plane-wave PAW DFT, with waves that fade out about a cutoff of 510 eV and end at 561, the one k-point (¼, ¼, ¼) and 0.01 eV of Gaussian smearing. The meta-GGA r²SCAN and the screened hybrid HSE06 each relaxed all the atoms, at a fixed lattice. In this stack r²SCAN has rVV10 and HSE06 has D3(BJ), and the others have no dispersion. In the model that corrects for periodic images, the sheet has its bulk crystal's permittivities over one layer's spacing, and a further 0.6 Å of vacuum, with smoothed edges, parts it from the insulator on each side. That width was fitted to the far atoms' potentials in 58 charged states of such stacks with glasses, and in five with h-BN. The learned potential PET-MAD proposed the forms. Each defect is in its lowest held charge, and a group such as OH is whole unless a note says otherwise. A layer's band edges are calculated apart, in the same functional on a k-mesh, and lined up by the potential at its inner atoms. They are the bulk material's, and lack a thin layer's confinement, though a monolayer's are those of the lone sheet. A crystal's have r²SCAN's shift from spin–orbit coupling, which nothing else has, and a glass's lie in the tails of its bands. Against 10 measured activation energies of H₂'s reaction with dangling bonds and of the H's loss, with zero-point terms, HSE06 was 0.35 eV off on average (16% of their size). That missed our marks, but beat predicting no change between like cases. The others' mean misses were: HISS 0.36 eV (17%), r²SCAN 0.39 eV (18%). At the Si and Ge of a channel, its barriers counted from H₂ in the gas were on average 0.33 eV too low (21%), and its energies to free an H atom 0.48 eV too high (18%). Some of the measured barriers count from H₂ dissolved in the oxide, which could move that first error by 0.1 eV (6%) either way. Those are all in Si, SiGe, SiC or SiO₂, and no other material's, passivant's or step's energy was checked. r²SCAN's anharmonic X–H stretches were on average 2.6% from 12 measured ones, some of them on free surfaces. That failed our check, as it did no better between like cases than predicting no change. Against 10 measured levels of dangling bonds at Si and SiC under SiO₂, HSE06 was 0.58 eV off on average (28% of the gap). That failed our check, as it did no better between like cases than predicting no change. On Si its +1/0 levels were on average 0.31 eV too low (28%), and its 0/−1 levels 0.13 eV too high (12%). On SiC those of a C adatom over a second-layer C, which may not be the measured centre, were 2.01 eV too high (62%). Against 46 measured levels of main-group defects in bulk crystals, placed in the middle of such stacks' channels, HSE06 gave a value for 43, and was 0.13 eV off on average (7% of the gap). That missed our marks, but beat predicting no change between like cases. Against 24 measured levels of transition metals placed likewise, HSE06 was 0.18 eV off on average (13% of the gap). That passed our check. Against 9 measured levels in insulators, which are less surely assigned, HSE06 gave a value for 7, and was 0.54 eV off on average (8% of the insulator's calculated gap), mostly too low. That missed our marks, but beat predicting no change between like cases. Against 36 measured valence offsets at insulators, HSE06 was 0.73 eV off on average (36% of their size), mostly too low. That missed our marks, but beat predicting no change between like cases. HSE06's isotropic hyperfine couplings were a median of 22% from 9 measured ones. That missed our marks, but beat predicting no change between like cases."}], "members": [{"member": "Mo: a vacancy of O, with monolayer MoS₂", "note": "In HSE06's charge +6 the group has come apart, as H200 has left it. In HSE06's charge +5 the group has come apart, as H200 has left it. In HSE06's charge +4 the group has come apart, as H200 has left it. In HSE06's charge +6, +5, +4 and +3 the passivated vacancy has moved or spread, by the test that the bare one has. Such a charge's energies and levels include that rearrangement. Bare: In HSE06's charge +2 every held start rebonded, so that the defect left the site at which it was made, or spread into the glass. A level to a charge that stayed includes that rearrangement, which needn't be undone when the carrier returns. Bare: In HSE06's charge 0 a neighbouring S has moved into the vacant site and left its own, which makes another defect. So a level between such a charge and another joins two different defects. Bare: In HSE06's charge 0 the whole sheet has slid along the film, as only so small a cell allows. That is in its energy. With the passivant: In HSE06 these atoms have left their sites in the clean stack, by up to 2.3 Å: in charge +6, +5, +3 and +2, N199 and O95; in charge +4, N199. The energies and levels of such a charge include that rearrangement. With the passivant: In HSE06's charge +6 the stack has rebonded well beyond the defect, and an atom over 5 Å away has moved by over 1 Å. Its energy and levels include that rearrangement. With the passivant: In HSE06's charge +5 the whole sheet has slid along the film, as only so small a cell allows. That is in its energy. ", "HSE06": 1.35, "TASK": 1.25, "r²SCAN": 0.98}, {"member": "W: a vacancy of O, with monolayer WS₂", "note": "In HSE06's charge +6 the group has come apart, as H200 has left it. In HSE06's charge +6 the passivant has left the vacancy's neighbours, and bonds only to O190 and S2. The vacancy has itself moved or spread, so that charge's energies and levels include a rearrangement, which the bare defect's may lack. In HSE06's charge +5 the group has come apart, as H200 has left it. In HSE06's charge +5 the passivant has left the vacancy's neighbours, and bonds only to O190 and S2. That charge's energies and levels are those of the open vacancy with the passivant beside it. In HSE06's charge +4 the group has come apart, as H200 has left it. In HSE06's charge +3 the group has come apart, as H200 has left it. Bare: In HSE06's charge +2 every held start rebonded, so that the defect left the site at which it was made, or spread into the glass. A level to a charge that stayed includes that rearrangement, which needn't be undone when the carrier returns. With the passivant: In HSE06 these atoms have left their sites in the clean stack, by up to 2.2 Å: in charge +6 and +5, O190; in charge +4, +3 and +2, N199. The energies and levels of such a charge include that rearrangement. With the passivant: In HSE06's charge +4 the whole sheet has slid along the film, as only so small a cell allows. That is in its energy. ", "HSE06": 0.84, "HISS": 0.93, "TASK": 0.82, "r²SCAN": 0.55}]}, {"quantity": "the level +1/0 with the passivant, in eV over the valence edge of the material that each member names", "methods_and_checks": [{"for": ["Mo: a vacancy of O, with monolayer MoS₂"], "about": "Plane-wave PAW DFT, with waves that fade out about a cutoff of 510 eV and end at 561, the one k-point (¼, ¼, ¼) and 0.01 eV of Gaussian smearing. The meta-GGA r²SCAN and the screened hybrid HSE06 each relaxed all the atoms, at a fixed lattice. In this stack r²SCAN has rVV10 and HSE06 has D3(BJ), and the others have no dispersion. In the model that corrects for periodic images, the sheet has its bulk crystal's permittivities over one layer's spacing, and a further 0.6 Å of vacuum, with smoothed edges, parts it from the insulator on each side. That width was fitted to the far atoms' potentials in 58 charged states of such stacks with glasses, and in five with h-BN. The learned potential PET-MAD proposed the forms. Each defect is in its lowest held charge, and a group such as OH is whole unless a note says otherwise. A layer's band edges are calculated apart, in the same functional on a k-mesh, and lined up by the potential at its inner atoms. They are the bulk material's, and lack a thin layer's confinement, though a monolayer's are those of the lone sheet. A crystal's have r²SCAN's shift from spin–orbit coupling, which nothing else has, and a glass's lie in the tails of its bands. Against 10 measured activation energies of H₂'s reaction with dangling bonds and of the H's loss, with zero-point terms, HSE06 was 0.35 eV off on average (16% of their size). That missed our marks, but beat predicting no change between like cases. The others' mean misses were: HISS 0.36 eV (17%), r²SCAN 0.39 eV (18%). At the Si and Ge of a channel, its barriers counted from H₂ in the gas were on average 0.33 eV too low (21%), and its energies to free an H atom 0.48 eV too high (18%). Some of the measured barriers count from H₂ dissolved in the oxide, which could move that first error by 0.1 eV (6%) either way. Those are all in Si, SiGe, SiC or SiO₂, and no other material's, passivant's or step's energy was checked. r²SCAN's anharmonic X–H stretches were on average 2.6% from 12 measured ones, some of them on free surfaces. That failed our check, as it did no better between like cases than predicting no change. Against 10 measured levels of dangling bonds at Si and SiC under SiO₂, HSE06 was 0.58 eV off on average (28% of the gap). That failed our check, as it did no better between like cases than predicting no change. On Si its +1/0 levels were on average 0.31 eV too low (28%), and its 0/−1 levels 0.13 eV too high (12%). On SiC those of a C adatom over a second-layer C, which may not be the measured centre, were 2.01 eV too high (62%). Against 46 measured levels of main-group defects in bulk crystals, placed in the middle of such stacks' channels, HSE06 gave a value for 43, and was 0.13 eV off on average (7% of the gap). That missed our marks, but beat predicting no change between like cases. Against 24 measured levels of transition metals placed likewise, HSE06 was 0.18 eV off on average (13% of the gap). That passed our check. Against 9 measured levels in insulators, which are less surely assigned, HSE06 gave a value for 7, and was 0.54 eV off on average (8% of the insulator's calculated gap), mostly too low. That missed our marks, but beat predicting no change between like cases. Against 36 measured valence offsets at insulators, HSE06 was 0.73 eV off on average (36% of their size), mostly too low. That missed our marks, but beat predicting no change between like cases. HSE06's isotropic hyperfine couplings were a median of 22% from 9 measured ones. That missed our marks, but beat predicting no change between like cases."}, {"for": ["W: a vacancy of O, with monolayer WS₂"], "about": "Plane-wave PAW DFT, with waves that fade out about a cutoff of 510 eV and end at 561, the one k-point (¼, ¼, ¼) and 0.01 eV of Gaussian smearing. The meta-GGA r²SCAN and the screened hybrid HSE06 each relaxed all the atoms, at a fixed lattice. In this stack r²SCAN has rVV10 and HSE06 has D3(BJ), and the others have no dispersion. In the model that corrects for periodic images, the sheet has its bulk crystal's permittivities over one layer's spacing, and a further 0.6 Å of vacuum, with smoothed edges, parts it from the insulator on each side. That width was fitted to the far atoms' potentials in 58 charged states of such stacks with glasses, and in five with h-BN. The learned potential PET-MAD proposed the forms. Each defect is in its lowest held charge, and a group such as OH is whole unless a note says otherwise. A layer's band edges are calculated apart, in the same functional on a k-mesh, and lined up by the potential at its inner atoms. They are the bulk material's, and lack a thin layer's confinement, though a monolayer's are those of the lone sheet. A crystal's have r²SCAN's shift from spin–orbit coupling, which nothing else has, and a glass's lie in the tails of its bands. Against 10 measured activation energies of H₂'s reaction with dangling bonds and of the H's loss, with zero-point terms, HSE06 was 0.35 eV off on average (16% of their size). That missed our marks, but beat predicting no change between like cases. The others' mean misses were: HISS 0.36 eV (17%), r²SCAN 0.39 eV (18%). At the Si and Ge of a channel, its barriers counted from H₂ in the gas were on average 0.33 eV too low (21%), and its energies to free an H atom 0.48 eV too high (18%). Some of the measured barriers count from H₂ dissolved in the oxide, which could move that first error by 0.1 eV (6%) either way. Those are all in Si, SiGe, SiC or SiO₂, and no other material's, passivant's or step's energy was checked. r²SCAN's anharmonic X–H stretches were on average 2.6% from 12 measured ones, some of them on free surfaces. That failed our check, as it did no better between like cases than predicting no change. Against 10 measured levels of dangling bonds at Si and SiC under SiO₂, HSE06 was 0.58 eV off on average (28% of the gap). That failed our check, as it did no better between like cases than predicting no change. On Si its +1/0 levels were on average 0.31 eV too low (28%), and its 0/−1 levels 0.13 eV too high (12%). On SiC those of a C adatom over a second-layer C, which may not be the measured centre, were 2.01 eV too high (62%). Against 46 measured levels of main-group defects in bulk crystals, placed in the middle of such stacks' channels, HSE06 gave a value for 43, and was 0.13 eV off on average (7% of the gap). That missed our marks, but beat predicting no change between like cases. Against 24 measured levels of transition metals placed likewise, HSE06 was 0.18 eV off on average (13% of the gap). That passed our check. Against 9 measured levels in insulators, which are less surely assigned, HSE06 gave a value for 7, and was 0.54 eV off on average (8% of the insulator's calculated gap), mostly too low. That missed our marks, but beat predicting no change between like cases. Against 36 measured valence offsets at insulators, HSE06 was 0.73 eV off on average (36% of their size), mostly too low. That missed our marks, but beat predicting no change between like cases. HSE06's isotropic hyperfine couplings were a median of 22% from 9 measured ones. That missed our marks, but beat predicting no change between like cases."}], "members": [{"member": "Mo: a vacancy of O, with monolayer MoS₂", "note": "In HSE06 these two charges are never the lowest together. In HSE06's charge +6 the group has come apart, as H200 has left it. In HSE06's charge +5 the group has come apart, as H200 has left it. In HSE06's charge +4 the group has come apart, as H200 has left it. In HSE06's charge +6, +5, +4 and +3 the passivated vacancy has moved or spread, by the test that the bare one has. Such a charge's energies and levels include that rearrangement. Bare: In HSE06's charge +2 every held start rebonded, so that the defect left the site at which it was made, or spread into the glass. A level to a charge that stayed includes that rearrangement, which needn't be undone when the carrier returns. Bare: In HSE06's charge 0 a neighbouring S has moved into the vacant site and left its own, which makes another defect. So a level between such a charge and another joins two different defects. Bare: In HSE06's charge 0 the whole sheet has slid along the film, as only so small a cell allows. That is in its energy. With the passivant: In HSE06 these atoms have left their sites in the clean stack, by up to 2.3 Å: in charge +6, +5, +3 and +2, N199 and O95; in charge +4, N199. The energies and levels of such a charge include that rearrangement. With the passivant: In HSE06's charge +6 the stack has rebonded well beyond the defect, and an atom over 5 Å away has moved by over 1 Å. Its energy and levels include that rearrangement. With the passivant: In HSE06's charge +5 the whole sheet has slid along the film, as only so small a cell allows. That is in its energy. ", "HSE06": 0.8, "HISS": 1.0, "TASK": 0.65, "r²SCAN": 0.57}, {"member": "W: a vacancy of O, with monolayer WS₂", "note": "In HSE06 these two charges are never the lowest together. In HSE06's charge +6 the group has come apart, as H200 has left it. In HSE06's charge +6 the passivant has left the vacancy's neighbours, and bonds only to O190 and S2. The vacancy has itself moved or spread, so that charge's energies and levels include a rearrangement, which the bare defect's may lack. In HSE06's charge +5 the group has come apart, as H200 has left it. In HSE06's charge +5 the passivant has left the vacancy's neighbours, and bonds only to O190 and S2. That charge's energies and levels are those of the open vacancy with the passivant beside it. In HSE06's charge +4 the group has come apart, as H200 has left it. In HSE06's charge +3 the group has come apart, as H200 has left it. Bare: In HSE06's charge +2 every held start rebonded, so that the defect left the site at which it was made, or spread into the glass. A level to a charge that stayed includes that rearrangement, which needn't be undone when the carrier returns. With the passivant: In HSE06 these atoms have left their sites in the clean stack, by up to 2.2 Å: in charge +6 and +5, O190; in charge +4, +3 and +2, N199. The energies and levels of such a charge include that rearrangement. With the passivant: In HSE06's charge +4 the whole sheet has slid along the film, as only so small a cell allows. That is in its energy. ", "HSE06": 0.35, "HISS": 0.53, "TASK": 0.28, "r²SCAN": 0.19}], "agreement": {"margin": 0.05, "HISS against HSE06": {"on_each_member's_sign": {"agree": 2, "disagree": 0}, "on_each_pair's_order": {"agree": 1, "disagree": 0}, "mean_difference": 0.19, "mean_absolute_difference_as_percent_of_the_mean_size": 33.0, "mean_absolute_difference_in_changes_between_members_as_percent_of_their_mean_size": 4.4}, "TASK against HSE06": {"on_each_member's_sign": {"agree": 2, "disagree": 0}, "on_each_pair's_order": {"agree": 1, "disagree": 0}, "mean_difference": -0.11, "mean_absolute_difference_as_percent_of_the_mean_size": 19.1, "mean_absolute_difference_in_changes_between_members_as_percent_of_their_mean_size": 17.8}, "r²SCAN against HSE06": {"on_each_member's_sign": {"agree": 2, "disagree": 0}, "on_each_pair's_order": {"agree": 1, "disagree": 0}, "mean_difference": -0.195, "mean_absolute_difference_as_percent_of_the_mean_size": 33.9, "mean_absolute_difference_in_changes_between_members_as_percent_of_their_mean_size": 15.6}}}]}